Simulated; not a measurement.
{"material": "amorphous In₆₁Zn₂₈Sn₁₁ oxide", "nominal_atomic_percent": {"In": 25.26, "O": 58.59, "Sn": 4.55, "Zn": 11.59}, "how_its_cells_were_made": "The learned potential PET-MAD-S 1.6 cooled 6 melts of about 102 atoms (starting temperature 3000 to 3500 K) at 70 to 640 K/ps, with its pressure corrected to DFT's, to 45% of their starting temperature, and then to 300 K in a few ps. VASP, in r²SCAN+rVV10 without spin, then relaxed each glass's atoms and volume at 0 K. Springs kept the hot anions from pairing. So fast a quench leaves more disorder than a real glass has, and the composition may really crystallise or unmix.", "cell": "Number 2 of 6. One cell's values scatter about the glass's.", "atoms_in_the_cell": {"In": 26, "O": 59, "Sn": 4, "Zn": 12}, "structure": {"method": "A learned potential's quench, last relaxed in r²SCAN+rVV10 by our DFT code.", "cubic_cell_side_angstrom": 10.913, "positions_angstrom": {"In": [[8.27, 9.44, 3.05], [10.91, 9.58, 5.63], [6.88, 1.58, 4.66], [2.95, 5.12, 7.93], [6.69, 10.83, 8.55], [1.72, 5.28, 4.53], [4.15, 1.51, 10.71], [3.52, 10.71, 5.63], [10.63, 3.34, 9.49], [1.8, 9.86, 8.45], [5.79, 7.59, 8.03], [10.73, 5.77, 7.24], [1.14, 8.65, 2.86], [1.06, 3.68, 1.45], [9.06, 8.49, 7.96], [3.63, 2.12, 2.81], [7.73, 4.19, 7.08], [3.74, 8.58, 10.65], [9.28, 0.4, 10.11], [9.61, 3.88, 4.4], [6.19, 6.17, 4.48], [1.44, 2.21, 6.36], [3.63, 5.87, 2.25], [3.31, 7.74, 5.44], [8.52, 6.02, 9.89], [9.57, 6.0, 1.98]], "O": [[9.13, 10.47, 1.42], [10.52, 4.9, 0.32], [2.13, 7.84, 9.58], [8.45, 2.57, 5.7], [8.61, 9.22, 9.84], [3.34, 9.11, 7.16], [4.62, 9.41, 4.38], [2.58, 1.41, 4.48], [10.29, 2.02, 0.15], [7.12, 9.27, 7.27], [0.67, 10.74, 2.44], [0.55, 3.94, 5.65], [2.3, 7.05, 3.43], [0.27, 10.22, 10.34], [4.59, 5.94, 8.89], [5.71, 5.45, 2.55], [1.89, 9.34, 4.84], [1.09, 4.96, 8.87], [4.63, 7.47, 1.24], [5.35, 2.77, 3.73], [6.33, 4.52, 5.64], [7.59, 10.55, 4.65], [10.17, 7.68, 6.39], [10.3, 6.99, 9.21], [10.69, 5.73, 3.69], [10.85, 0.8, 5.45], [2.75, 0.9, 7.31], [5.2, 3.18, 0.65], [2.27, 1.93, 0.98], [7.12, 0.41, 10.6], [10.77, 9.92, 7.68], [9.16, 4.44, 8.59], [5.35, 1.09, 6.14], [4.58, 0.59, 1.71], [2.72, 9.35, 1.51], [5.38, 7.46, 6.02], [3.64, 3.26, 9.25], [0.16, 2.09, 7.98], [5.56, 8.86, 9.68], [1.91, 6.29, 6.48], [3.35, 3.53, 6.55], [9.11, 5.32, 5.92], [2.27, 5.36, 0.62], [0.17, 7.53, 1.15], [6.48, 9.5, 1.9], [2.55, 4.0, 2.94], [6.12, 3.37, 8.23], [7.6, 1.86, 2.57], [10.12, 8.71, 3.82], [8.45, 0.96, 8.28], [2.93, 10.66, 10.13], [4.97, 0.86, 8.96], [3.94, 5.69, 4.6], [6.81, 5.26, 10.76], [10.71, 2.69, 2.9], [7.59, 7.66, 4.14], [7.66, 6.71, 8.14], [8.3, 4.62, 2.88], [8.29, 7.23, 0.87]], "Sn": [[5.36, 4.29, 9.87], [4.45, 2.17, 7.6], [1.59, 10.91, 0.72], [0.95, 6.45, 10.45]], "Zn": [[9.91, 8.87, 0.39], [4.57, 9.49, 2.45], [0.74, 1.18, 3.75], [6.56, 0.64, 1.52], [6.63, 3.68, 2.26], [9.59, 1.33, 6.85], [7.02, 9.27, 0.06], [6.42, 6.7, 1.22], [9.33, 6.98, 4.78], [6.42, 9.15, 5.37], [4.6, 3.92, 5.09], [9.42, 1.52, 1.92]]}}, "density": {"method": "The volume that VASP's r²SCAN+rVV10 gave after the learned potential's quench.", "known_error": "It was 4% from the measured density (root mean square) in 45 oxide glasses and dense films.", "g_per_cm3": 6.63}, "thermal_conductivity": {"method": "Calculated by the harmonic theory of Allen and Feldman, in r²SCAN+rVV10 without spin, by our plane-wave PAW DFT code. That relaxed the cell's atoms again at its volume, to 0.003 eV/Å, and found its force constants by perturbation theory, at 500 eV and Γ. They were interpolated to 4×4×4 wavevectors, with the long-ranged forces of the Born charges. A mode's diffusivity sums its couplings to the others by the heat flux, and we gave that sum's delta function a Gaussian's standard deviation of 0.95 meV, which is four spacings of the lower half of the modes. The modes have Bose–Einstein statistics, and the structure is frozen at every temperature. Anharmonicity, the long free paths of sound waves, any electrons' heat and a film's interfaces are left out.", "known_error": "It usually reads low, and it failed its check on films. For about 55 bulk oxide glasses at room temperature, it gave a median 0.8 of the measured value, and 0.65 to 1.1 for eight in ten. About a quarter of those were measured as diffusivities, which we multiplied by our own heat capacities. For 19 oxide and nitride films the median was 0.8 too, but that range was 0.5 to 1.6, and it predicted the changes between one laboratory's films no better than assuming none. In–Zn and In–Ga–Zn oxides read 0.45 to 0.75, and no oxide of Hf or Zr could be checked. Other temperatures are nearly unchecked, and the cold values can be much lower still, as Si₃N₄'s was at 100 K.", "at_300_k_w_per_m_k": 0.795, "along_x_y_and_z_at_300_k_w_per_m_k": [0.826, 0.764, 0.796], "by_temperature_w_per_m_k": {"100 K": 0.457, "150 K": 0.596, "200 K": 0.69, "250 K": 0.753, "300 K": 0.795, "400 K": 0.846, "500 K": 0.873, "600 K": 0.888}}, "dielectric_response": {"method": "Perturbation theory in r²SCAN+rVV10 by our DFT code, on a shifted 2×2×2 mesh, with the ions' part from the harmonic modes at Γ. One soft mode can dominate that part in a cell.", "known_error": "These weren't themselves checked against measurements. In 356 oxide cells both constants were a median 2% above those of a method in VASP, whose static constant erred by about 25% against measured oxides. That one was 1.6 to 1.8 times too high for five of nine films with much La or Zr, and only 0.4 to 0.6 of the four highest measured constants, those of Nb₂O₅, SrTa₂O₆, LaLuO₃ and a bismuth borate.", "electronic_dielectric_constant": 4.57, "static_dielectric_constant": 15.9, "mean_born_charges_e": {"In": 3.27, "O": -2.14, "Sn": 3.82, "Zn": 2.17}}, "notes_on_the_results": {"remarks": ["4 of the 6 melts showed Bragg peaks at first, and ended amorphous only when cooled again, faster."]}, "run_times": ["r²SCAN+rVV10 relaxation, perturbation theory with a field and Allen–Feldman sums in our DFT code (101 atoms): 660 s on 16 vCPUs (AMD EPYC)."]}